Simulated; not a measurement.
{"formula": "Ag3TaTe2Se2", "space_group": "Cmm2", "property": "effective masses", "method": {"name": "r²SCAN+rVV10 without spin–orbit coupling or phonons, as the bare bands' conductivity masses, averaged over each edge's carriers at 300 K", "program": "The DFT code and BoltzTraP2 26.3.1", "known_error": "In our tests against HSE06 with spin–orbit coupling, r²SCAN's mean masses were 8% off for the electrons of 12 semiconductors and 13% off for the holes of nine, which were mostly too light."}, "notes": ["A carrier's mass is the harmonic mean over directions.", "The distance to the next band is the least at one k-point, among the states within 0.1 eV of the edge.", "Spin–orbit coupling on its heavy atoms can change the masses markedly.", "Coordinates of k are in the reciprocal axes of the conventional cell.", "The remaining notes are on the crystal's structure and ground state.", "r²SCAN+rVV10 puts Cu's and Ag's filled d levels too high, so such a compound's gap is typically 0.6 to 1.1 eV too narrow, and can close."], "values": {"electron_mass_mₑ": 1.1, "electron_masses_by_direction_mₑ": {"along a": 0.76, "along b": 1.2, "along c": 1.8}, "electron_density_of_states_mass_mₑ": 1.3, "effective_density_of_conduction_states_at_300_K_per_cm3": 3.9e+19, "conduction_bottom_at": "zone-boundary point k = (0, 0, 0.5)", "distance_to_the_next_conduction_band_eV": 0.42, "hole_mass_mₑ": 0.56, "hole_masses_by_direction_mₑ": {"along a": 0.43, "along c": 0.54, "along b": 0.87}, "hole_density_of_states_mass_mₑ": 0.57, "effective_density_of_valence_states_at_300_K_per_cm3": 1.1e+19, "valence_top_at": "zone-boundary point k = (0, 1, 0.5)", "distance_to_the_next_valence_band_eV": 0.02}, "structure": {"cell": {"a": 8.58, "b": 9.116, "c": 6.233}, "sites": [["Ag", "2a", 0, 0, 0], ["Ag", "4c", 0.25, 0.25, 0.4907], ["Ta", "2a", 0, 0, 0.4968], ["Te", "4d", 0.26, 0, 0.2484], ["Se", "4e", 0, 0.2191, 0.7258]], "relaxed_in": "r²SCAN+rVV10", "starting_structure": "a calculated one, made by putting other elements into a structure from the Materials Project or the Crystallography Open Database and relaxing it with the learned potential PET-OMat"}, "ground_state": {"method": "r²SCAN+rVV10", "program": "dft", "energy_above_hull_meV_per_atom": 73, "magnetic_order": "none"}, "run_times": {"this_property": ["r²SCAN+rVV10 single point with band energies, 2 runs (8 atoms, 36 k-points): 20 s (bands at 45 k-points) and 20 s (bands at 54 k-points) on 4 vCPUs (AMD EPYC).", "r²SCAN+rVV10 single point with band energies, 4 runs (8 atoms, 36 k-points): from 20 s to 24 s (both of those: bands at 320 k-points) on 16 vCPUs (AMD EPYC), summing to 89 s.", "BoltzTraP2, band interpolation and Boltzmann transport (8 atoms, 6 bands, 578 irreducible k-points): 20 s on 4 vCPUs (AMD EPYC).", "Together these used 28 vCPU-minutes."]}}